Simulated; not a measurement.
{"formula": "YbTh(PO4)2", "space_group": "C2", "property": "Bader charges", "method": {"name": "r²SCAN, with Bader's analysis of the density", "program": "our DFT code", "known_error": "In our tests on over 100 crystals, our DFT code's and VASP's mean charges of an element differed by 0.01 e in the median, and by about 0.3 e at most, in perchlorates, where our DFT code's match a calculation with all the electrons."}, "notes": ["A Bader charge is not an oxidation state: in a salt it's usually smaller, and in an alloy it also counts how the atoms share the space.", "Our own script averages the atoms' charges, and gives any maximum of the density on a bond between two like atoms of a non-metal or metalloid to those atoms.", "The values leave out spin–orbit coupling.", "The remaining notes are on the crystal's structure and ground state.", "r²SCAN binds trivalent Yb too weakly, by about 0.6 eV for each Yb atom beyond its usual error, and divalent YbCl₂ by 0.4, in our tests against measurement.", "r²SCAN puts ytterbium's filled 4f states too high, so the real gap may be much wider than r²SCAN's.", "The ground state's two gaps alone don't show whether spin–orbit coupling has inverted the bands.", "With spin–orbit coupling a gap in r²SCAN is usually too narrow, unless the bands are inverted, so it needn't be nearer the real one than the gap without."], "structure": {"cell": {"a": 7.622, "b": 5.11, "c": 8.029, "beta": 90.71}, "sites": [["Yb", "2a", 0, 0, 0], ["Th", "2b", 0, 0.9935, 0.5], ["P", "4c", 0.1108, 0.4357, 0.7545], ["O", "4c", 0.0516, 0.2535, 0.2583], ["O", "4c", 0.0594, 0.7264, 0.7424], ["O", "4c", 0.2105, 0.361, 0.5903], ["O", "4c", 0.2092, 0.367, 0.9125]], "relaxed_in": "r²SCAN", "starting_structure": "a calculated one from the Alexandria database"}, "values": {"mean_charges_e": {"Yb": 1.76, "Th": 2.88, "P": 3.86, "O": -1.55}, "mean_basin_volumes_Å3": {"Yb": 14.7, "Th": 17.6, "P": 2.8, "O": 14.8}}, "ground_state": {"method": "r²SCAN", "program": "our DFT code", "energy_above_hull_meV_per_atom": 45, "magnetic_order": "none"}, "run_times": {"this_property": ["Our DFT code, r²SCAN single point with Bader charges (12 atoms, 256 k-points): 42 s on 4 vCPUs (AMD EPYC)."]}}